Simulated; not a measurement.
{"formula": "Ba3MnHf2O9", "space_group": "P-3m1", "property": "lattice thermal conductivity", "of": {"temperature_K": 300}, "method": {"name": "the phonons' Boltzmann equation with three-phonon, four-phonon and isotope scattering but none by spins, and wave-like tunnelling between branches, on forces from r²SCAN+U", "program": "The DFT code, phono3py 4.13 and FourPhonon 1.3, with our own scripts for the force constants", "known_error": "In our test of r²SCAN near 300 K on 44 crystals that are bonded in three dimensions, it lay typically 13% above single crystals' measured values and 50% above polycrystals', and one in ten was off by a factor of 2. None of those was a metal or a magnet, or held hydrogen."}, "notes": ["The crystal is taken as perfectly ordered, and any mixing of its elements on one kind of site, as in a solid solution, would usually lower the conductivity, and greatly if their masses differ widely.", "The conductivity is a mean over directions, for the perfect lattice as it is at 0 K, whether or not that survives to this temperature.", "The force constants were fitted to the forces in 44 randomly displaced supercells, with Born charges found by perturbation theory with PBEsol+U, on the crystal as relaxed in that, with a U of 3.9 eV on Mn.", "The strongest bonds set the cubic forces' share, which says little of a loosely held atom.", "The carriers' medians are weighted by the heat that each mode carries, and that of the free path needn't be the product of the other two. These medians follow whichever modes still carry the heat, so more scattering can raise them.", "Branches are counted from the lowest at each wavevector.", "The phonons' mesh has 567 wavevectors, and a listed mode's share of the heat is that of all its equivalent wavevectors together. The modes nearest Γ also stand for the longer waves that the mesh misses, so their shares, and those of the lowest frequencies, depend on the mesh.", "Tunnelling between branches is in the conductivity, and is left out of the shares of the heat and of the medians.", "An element's sites are numbered in the order in which the structure lists them.", "The heat capacity and the diffusivity too are the vibrations' alone.", "Wavevectors q are in the reciprocal axes of the conventional cell.", "The values leave out spin–orbit coupling.", "The remaining notes are on the crystal's structure and ground state.", "In our tests on oxides, the gap in r²SCAN with a U missed measured ones by 0.5 eV on average, and was about as often too wide as too narrow.", "r²SCAN+U can choose the wrong magnetic order, or give one to a crystal that really has none."], "values": {"conductivity_W_per_m_K": 8.0, "conductivity_by_axis_W_per_m_K": {"a": 8.1, "b": 8.1, "c": 8.0}, "isotopically_pure_conductivity_W_per_m_K": 8.1, "conductivity_in_100_nm_grains_W_per_m_K": 4.9, "conductivity_by_axis_within_one_100_nm_grain_W_per_m_K": {"a": 5.0, "b": 5.0, "c": 4.8}, "frequency_below_which_heat_is_carried_in_100_nm_grains_cm-1": {"50%": 88, "90%": 314}, "percent_of_heat_by_the_lowest_three_branches_in_100_nm_grains": 52, "lattice_thermal_diffusivity_mm2_per_s": 3.2, "isochoric_heat_capacity_MJ_per_m3_K": 2.5, "heat_carriers": {"median_free_path_nm": 63, "median_speed_km_per_s": 3.0, "median_lifetime_ps": 19, "percent_of_heat_capacity_that_carries_half_the_heat": 0.63}, "frequency_below_which_heat_is_carried_cm-1": {"50%": 61, "90%": 242}, "percent_of_heat_by_frequency_cm-1": {"0 to 50": 36, "50 to 100": 36, "100 to 150": 9, "150 to 200": 6, "200 to 250": 4, "250 to 300": 2, "300 to 350": 3, "over 350": 4}, "percent_of_heat_by_branch": {"1": 20, "2": 23, "3": 27, "4": 1, "5": 1, "6": 1, "7 to 45": 26}, "modes_that_carry_the_most_heat": [{"branch": 3, "at": "q = (1/9, 0, 0)", "equivalent_wavevectors": 6, "frequency_cm-1": 46, "speed_km_per_s": 6.0, "lifetime_ps": 44, "percent_of_heat": 8.2}, {"branch": 1, "at": "q = (1/9, 0, 0)", "equivalent_wavevectors": 6, "frequency_cm-1": 27, "speed_km_per_s": 3.5, "lifetime_ps": 78, "percent_of_heat": 4.9}, {"branch": 3, "at": "q = (1/9, 0, 1/7)", "equivalent_wavevectors": 6, "frequency_cm-1": 61, "speed_km_per_s": 5.7, "lifetime_ps": 29, "percent_of_heat": 4.1}, {"branch": 3, "at": "q = (0, 0, 1/7)", "equivalent_wavevectors": 2, "frequency_cm-1": 42, "speed_km_per_s": 6.1, "lifetime_ps": 65, "percent_of_heat": 4.1}, {"branch": 2, "at": "q = (1/9, 0, 0)", "equivalent_wavevectors": 6, "frequency_cm-1": 27, "speed_km_per_s": 3.5, "lifetime_ps": 56, "percent_of_heat": 3.5}, {"branch": 3, "at": "q = (0, 1/9, 1/7)", "equivalent_wavevectors": 6, "frequency_cm-1": 61, "speed_km_per_s": 5.6, "lifetime_ps": 24, "percent_of_heat": 3.3}, {"branch": 2, "at": "q = (0, 1/9, 1/7)", "equivalent_wavevectors": 6, "frequency_cm-1": 36, "speed_km_per_s": 3.4, "lifetime_ps": 53, "percent_of_heat": 2.6}, {"branch": 2, "at": "q = (1/9, 0, 1/7)", "equivalent_wavevectors": 6, "frequency_cm-1": 36, "speed_km_per_s": 3.4, "lifetime_ps": 47, "percent_of_heat": 2.4}], "heat_capacity_weighted_anharmonic_linewidth_percent_of_frequency": 1.4, "cubic_forces_at_classical_thermal_displacements_percent_of_harmonic": 13, "four_phonon_percent_of_heat_carrying_phonons_scattering": 5, "tunnelling_percent_of_conductivity": 5}, "structure": {"cell": {"a": 5.765, "c": 7.068}, "sites": [["Ba", "1a", 0, 0, 0], ["Ba", "2d", "1/3", "2/3", 0.3369], ["Mn", "1b", 0, 0, 0.5], ["Hf", "2d", "1/3", "2/3", 0.8252], ["O", "3e", 0.5, 0, 0], ["O", "6i", 0.1597, 0.8403, 0.6581]], "relaxed_in": "r²SCAN+U (U = 1.7 eV on Mn)", "starting_structure": "a calculated one from the Alexandria database"}, "ground_state": {"method": "r²SCAN+U", "program": "dft", "energy_above_hull_meV_per_atom": 33, "magnetic_order": "antiferromagnetic"}, "notes_on_the_results": {"notes": ["The forces are those of the antiferromagnetic state that was calculated, at 0 K. Its spins then have less symmetry than the crystal, so the fit averages the force constants over their domains, and misses the harmonic forces by 1.5%. Heat that the spins carry is left out, and so is their scattering of phonons. That scattering would lower the lattice's part, above all where the spins are disordered. In our test at 300 K, MnF₂, MnO and MnTe, and NiO and Fe₂O₃ with a U, came out at 0.7 to 1.4 times their measured conductivities, but Cr₂O₃ at 3.4 times.", "The conductivity would be 5% higher without four-phonon scattering, and 1% higher in the relaxation-time approximation.", "Our own correction for the longest sound waves, which phono3py's mesh samples poorly, gives 15% of the conductivity.", "The grains' walls are taken to scatter every phonon. The conductivity in grains includes 0.39 W/(m K) of tunnelling, which was calculated again with the walls' scattering added to the modes' widths. The values by axis within one grain include tunnelling.", "Tunnelling isn't calculated again for the mean values without four-phonon scattering and with one isotope of each element, but is held at 0.38 W/(m K).", "By the fitted force constants, the lowest optical mode at Γ is 102 cm⁻¹, moving the atoms mostly along c, with 90% of its kinetic energy on Ba (80% on Ba1); and the lowest mode of the waves that double the cell, at A, is 67 cm⁻¹, moving the atoms mostly perpendicular to c, with 52% of its kinetic energy on Ba (30% on Ba1 and 23% on Ba2) and 42% on Hf. A mode can be low because its atoms are heavy, so these shares needn't show which atom is held most loosely.", "A separate calculation of its harmonic spectrum, by frozen waves, found no imaginary mode at its own wavevectors."]}, "run_times": {"this_property": ["Drawing of randomly displaced supercells: 2 s on 4 vCPUs (Intel Xeon).", "r²SCAN+U single point, 48 runs (spin-polarised): from 24 s (90 atoms, 3 k-points) to 2.8 min (150 atoms, 6 k-points) on 16 vCPUs (AMD EPYC), summing to 46 min.", "PBEsol+U single point (30 atoms, 24 k-points, spin-polarised): 41 s on 4 vCPUs (AMD EPYC).", "PBEsol+U single point (30 atoms, 96 k-points, spin-polarised): 29 s on 16 vCPUs (AMD EPYC).", "PBEsol+U relaxation (30 atoms, 24 k-points, spin-polarised, 6 steps): 25 s on 16 vCPUs (AMD EPYC).", "PBEsol+U single point with band energies, 3 runs (30 atoms, 96 k-points, spin-polarised): from 30 s (bands at 27 k-points) to 59 s (bands at 72 k-points) on 16 vCPUs (AMD EPYC), summing to 2.2 min.", "PBEsol+U DFPT permittivity and Born charges with their ground state (30 atoms, 36 k-points, further k-points of its own for the field's response, spin-polarised): 7.9 min on 16 vCPUs (AMD EPYC).", "phono3py and FourPhonon, phonon Boltzmann transport with three-phonon scattering and randomly sampled four-phonon processes, after a fit of force constants to given forces (15 atoms, 567 three-phonon q-points): 6.2 min on 16 vCPUs (AMD EPYC).", "Together these used 17 vCPU-hours."]}}